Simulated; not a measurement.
{"formula": "Pu3Cl7F", "space_group": "Cm", "property": "relaxed structure and formation energy", "method": {"name": "r²SCAN+rVV10", "program": "dft", "known_error": "On compounds of Pa to Cm in our tests, with or without rVV10, it missed over 50 measured formation enthalpies by 0.07 to 0.08 eV per atom and 147 volumes by 2.2% on average."}, "notes": ["A learned potential took the relaxation's first steps, and DFT finished it. No distortion of lower symmetry was looked for, except any that an order of spins or orbitals brings, so the crystal may be unstable against one.", "The values with spin–orbit coupling rest on a further run, with no atom moved and the spins started along c. All the others leave it out. With Pa to Cm we haven't tested the coupling's effect on the formation energy against measurement, and it can differ much between functionals and between programs.", "The hull is built from a list of measured and predicted phases of these elements, in the same method. Most of those were relaxed by a learned potential and then loosely by DFT, which in a few left the potential's cell as it was.", "In our tests the cohesive energies of Th to Cm missed by up to 1 eV per atom.", "The density takes Pu's mass number as 244.", "The states at the Fermi level are averaged over about 0.1 eV.", "A label such as Pu1 counts that element's sites, in the structure's order.", "The formation energy is relative to distorted δ-Pu (not its usual form, antiferromagnetic in r²SCAN+rVV10, unlike the real metal), Cl₂ molecules and F₂ molecules.", "Our list of phases has no other structure of this formula, so none was compared.", "A partly filled 5f shell has several states in r²SCAN, and a calculation can end in one that is up to 0.1 eV per atom above the lowest, with another gap and another ranking of the magnetic orders. In our tests, r²SCAN's volumes for metals with moments on plutonium ran from 6% too small to 10% too large. An order of the 5f electrons can distort a crystal far more here than it really does: in our tests it strained a cubic one by 3.5%.", "The moments on plutonium are the spins alone, without the orbital moment, which opposes the spin and is usually as large or larger. The real moments on plutonium, and their order, may be quite different, and in many such metals they vanish. With five 5f electrons plutonium's real moment is about 1 μB at most, and with six it is zero, so a larger spin here doesn't mean a larger real moment.", "Plutonium has no stable isotope, so this crystal is radioactive.", "Without a U, r²SCAN+rVV10 can turn an insulating oxide or halide with moments into a metal.", "r²SCAN+rVV10 can give a metal moments that are too large, or that the real one lacks, and can choose the wrong order."], "caution": "Some of these results are doubtful; see the notes after them.", "structure": {"cell": {"a": 14.347, "b": 8.213, "c": 5.456, "beta": 91}, "sites": [["Pu", "2a", 0, 0, 0], ["Pu", "4b", 0.2413, 0.2412, 0.9828], ["Cl", "2a", 0.3038, 0, 0.6752], ["Cl", "2a", 0.6666, 0, 0.2304], ["Cl", "2a", 0.8282, 0, 0.7321], ["Cl", "4b", 0.0804, 0.2293, 0.7017], ["Cl", "4b", 0.4087, 0.2505, 0.229], ["F", "2a", 0.1627, 0, 0.1301]], "relaxed_in": "r²SCAN+rVV10", "before_relaxation": {"source": "a calculated one from the Alexandria database", "space_group": "P3m1", "cell": {"a": 8.177, "c": 6.288}, "sites": [["Pu", "3d", 0.1709, 0.8291, 0], ["Cl", "1a", 0, 0, 0.2337], ["Cl", "3d", 0.4918, 0.5082, 0.2427], ["Cl", "3d", 0.8415, 0.1585, 0.7726], ["F", "1b", "1/3", "2/3", 0.865]]}}, "values": {"formation_energy_eV_per_atom": -2.55, "energy_above_hull_meV_per_atom": 165, "cohesive_energy_eV_per_atom": 4.48, "band_gap_eV": 0.0, "states_at_fermi_level_per_eV_per_atom": 0.71, "unenhanced_sommerfeld_coefficient_mJ_per_K2_per_mol_of_atoms": 1.68, "density_g_per_cm3": 5.16, "volume_Å3_per_atom": 29.22, "magnetic_order": "ferromagnetic", "kind_of_order_is_decided_in_this_method": false, "net_moment_μB_per_formula_unit": 16.0, "formation_energy_with_spin_orbit_eV_per_atom": -2.501, "band_gap_with_spin_orbit_eV": 0.0, "states_at_fermi_level_with_spin_orbit_per_eV_per_atom": 0.7, "dimensions_of_bonding": 2, "is_polar": true, "nearest_neighbours_Å": {"Pu–F": 2.42, "Pu–Cl": 2.73}, "neighbours": {"Pu1 and Pu2": "1 F at 2.42 to 2.43 Å and 5 Cl at 2.73 to 2.84 Å [PuFCl₅ octahedron, angles 76 to 109°]", "Cl1, Cl2, Cl4 and Cl5": "2 Pu at 2.73 to 2.76 Å (92 to 103° apart)", "Cl3": "3 Pu (2 at 2.83 and 1 at 2.84 Å)", "F": "3 Pu (2 at 2.42 and 1 at 2.43 Å)"}, "shortest_distances_of_other_pairs_Å": {"Pu–Pu": 3.96}, "lowest_mixture_of_other_formulas": [{"formula": "Pu2Cl5", "space_group": "C2/c", "share_of_atoms": 0.636, "formation_energy_eV_per_atom": -2.505, "structure_is_from": "OQMD"}, {"formula": "PuCl3", "space_group": "P6_3/m", "share_of_atoms": 0.242, "formation_energy_eV_per_atom": -2.514, "structure_is_from": "the Materials Project"}, {"formula": "PuF3", "space_group": "P6_3cm", "share_of_atoms": 0.121, "formation_energy_eV_per_atom": -4.221, "structure_is_by_analogy": true}], "energy_above_that_mixture_meV_per_atom": 165}, "notes_on_the_results": {"notes": ["The crystal's relaxation began in space group P3m1 with 11 atoms in the primitive cell, and didn't keep that symmetry.", "Through its 5 Cl and 1 F, each Pu shares edges with 4 Pu.", "The strongest bonds, judged by their lengths, form layers, and the shortest contact between those is Cl–Cl at 3.54 Å.", "The magnetic order is undecided, since an order that lay near or below parallel spins in rougher runs has no final run on this structure.", "Any gap is under 0.05 eV. Its Fermi level lies about 0.1 eV above a gap of about 0.4 eV, with 1 electron between them for every 11 atoms. DFT can miss strong correlation in the 5f bands of plutonium, so the real states at the Fermi level may be quite different."]}, "run_times": {"relaxation_and_ground_state": ["The learned potential PET-OMat, first guess at the structure, which DFT may not use (11 atoms): 12 s on 4 vCPUs (Intel Xeon).", "r²SCAN+rVV10 single point, 3 runs (11 atoms, spin-polarised): from 2.5 min (96 k-points, light settings) to 4.4 min (36 k-points) on 4 vCPUs (Intel Xeon), summing to 11 min.", "r²SCAN+rVV10 single point, 15 runs (spin-polarised): from 40 s to 7.1 min (both of those: 22 atoms, 48 k-points, light settings) on 16 vCPUs (Intel Xeon), summing to 44 min.", "r²SCAN+rVV10 relaxation, 7 runs (spin-polarised): from 96 s (11 atoms, 175 k-points, 2 steps) to 58 min (22 atoms, 60 k-points, 15 steps) on 16 vCPUs, summing to 2.4 h.", "r²SCAN+rVV10 single point with band energies, 3 runs (11 atoms, 300 k-points, spin-polarised): from 5.0 min (bands at 207 k-points) to 8.0 min (bands at 15 k-points) on 16 vCPUs (Intel Xeon), summing to 20 min.", "r²SCAN+rVV10 single point with density of states (11 atoms, 60 k-points, 480-point k-mesh for the density of states, spin-polarised): 4.7 min on 16 vCPUs (Intel Xeon).", "r²SCAN+rVV10+SOC single point with density of states (11 atoms, 60 k-points, 480-point k-mesh for the density of states): 12 min on 16 vCPUs (Intel Xeon).", "Together these used 61 vCPU-hours."]}}